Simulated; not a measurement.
{"material": "amorphous Si₇₁Ba₂₉ oxide", "nominal_atomic_percent": {"Ba": 10.7, "O": 63.1, "Si": 26.2}, "how_its_cells_were_made": "The learned potential PET-MAD-S 1.6 cooled 6 melts of about 99 atoms (starting temperature 3900 to 4400 K) at 86 to 97 K/ps, with its pressure corrected to DFT's, to 45% of their starting temperature, and then to 300 K in a few ps. VASP, in r²SCAN+rVV10 without spin, then relaxed each glass's atoms and volume at 0 K. Springs kept the hot anions from pairing. So fast a quench leaves more disorder than a real glass has, and the composition may really crystallise or unmix.", "cell": "Number 6 of 6. One cell's values scatter about the glass's.", "atoms_in_the_cell": {"Ba": 11, "O": 63, "Si": 26}, "structure": {"method": "A learned potential's quench, last relaxed in r²SCAN+rVV10 by our DFT code.", "cubic_cell_side_angstrom": 11.478, "positions_angstrom": {"Ba": [[9.29, 9.19, 8.79], [11.31, 0.1, 2.82], [9.47, 5.64, 6.58], [3.33, 1.09, 0.64], [5.48, 7.12, 6.35], [9.54, 5.49, 10.65], [11.27, 1.14, 6.66], [3.14, 9.5, 9.55], [10.52, 4.1, 3.42], [6.46, 0.25, 7.29], [3.89, 8.29, 2.7]], "O": [[10.27, 6.67, 4.25], [7.64, 8.86, 3.64], [2.05, 9.97, 6.53], [7.1, 4.69, 6.18], [6.29, 2.18, 1.39], [0.61, 2.27, 1.89], [8.5, 2.03, 10.06], [2.68, 4.2, 5.47], [4.22, 2.66, 8.92], [5.2, 3.85, 4.49], [1.78, 7.78, 7.72], [1.45, 6.6, 10.03], [5.73, 9.21, 10.71], [11.07, 4.53, 0.98], [5.62, 6.61, 10.93], [0.54, 8.1, 5.52], [8.25, 6.44, 2.42], [0.05, 3.8, 5.93], [3.4, 2.09, 3.85], [6.78, 2.69, 8.3], [5.59, 5.03, 8.67], [4.32, 7.28, 8.7], [1.92, 2.74, 7.5], [0.24, 9.56, 9.55], [7.15, 2.11, 5.1], [7.37, 10.78, 9.42], [9.4, 8.6, 1.65], [7.61, 4.28, 3.66], [4.29, 2.38, 6.37], [10.8, 6.76, 8.51], [8.05, 11.05, 5.21], [2.83, 11.15, 2.73], [7.98, 8.62, 6.32], [1.42, 5.28, 7.68], [4.67, 9.81, 7.15], [3.9, 11.34, 5.14], [4.17, 3.78, 1.01], [1.85, 3.44, 11.35], [1.49, 0.06, 10.84], [11.38, 9.93, 0.72], [3.21, 0.46, 7.69], [8.94, 1.49, 7.51], [9.68, 1.54, 4.34], [0.03, 7.27, 0.6], [7.57, 0.58, 2.96], [8.01, 7.65, 10.43], [8.96, 1.39, 0.98], [10.92, 2.46, 10.93], [5.8, 6.43, 3.47], [3.18, 7.87, 5.28], [6.05, 3.48, 10.67], [6.59, 4.82, 1.37], [4.89, 0.1, 10.26], [10.23, 11.48, 10.51], [2.51, 8.32, 0.41], [2.31, 5.81, 0.95], [9.98, 9.39, 4.65], [6.76, 8.2, 1.28], [6.87, 11.23, 0.55], [1.37, 0.68, 4.75], [9.11, 4.06, 8.54], [3.64, 5.09, 10.28], [0.23, 8.56, 2.92]], "Si": [[2.82, 0.54, 4.08], [1.61, 7.06, 0.11], [8.38, 9.43, 5.0], [1.47, 4.08, 6.6], [6.92, 5.54, 2.81], [0.92, 6.63, 8.49], [6.61, 7.9, 11.14], [0.37, 3.18, 0.61], [6.77, 3.72, 4.98], [5.79, 3.59, 0.76], [8.01, 8.04, 2.29], [10.96, 8.08, 4.32], [3.85, 3.15, 4.99], [4.76, 6.11, 9.63], [8.44, 2.62, 8.52], [8.18, 1.02, 4.4], [7.42, 0.98, 1.41], [3.5, 10.71, 6.57], [5.64, 3.47, 9.11], [3.39, 2.06, 7.68], [1.97, 8.36, 6.2], [11.0, 8.55, 1.44], [0.2, 10.64, 10.7], [2.99, 4.56, 0.16], [6.24, 10.78, 10.55], [9.67, 1.44, 10.96]]}}, "density": {"method": "The volume that VASP's r²SCAN+rVV10 gave after the learned potential's quench.", "known_error": "It was 4% from the measured density (root mean square) in 45 oxide glasses and dense films.", "g_per_cm3": 3.57}, "thermal_conductivity": {"method": "Calculated by the harmonic theory of Allen and Feldman, in r²SCAN+rVV10 without spin, by our plane-wave PAW DFT code. That relaxed the cell's atoms again at its volume, to 0.003 eV/Å, and found its force constants by perturbation theory, at 500 eV and Γ. They were interpolated to 4×4×4 wavevectors, with the long-ranged forces of the Born charges. A mode's diffusivity sums its couplings to the others by the heat flux, and we gave that sum's delta function a Gaussian's standard deviation of 1.3 meV, which is four spacings of the lower half of the modes. The modes have Bose–Einstein statistics, and the structure is frozen at every temperature. Anharmonicity, the long free paths of sound waves, any electrons' heat and a film's interfaces are left out.", "known_error": "It usually reads low, and it failed its check on films. For about 55 bulk oxide glasses at room temperature, it gave a median 0.8 of the measured value, and 0.65 to 1.1 for eight in ten. About a quarter of those were measured as diffusivities, which we multiplied by our own heat capacities. For 19 oxide and nitride films the median was 0.8 too, but that range was 0.5 to 1.6, and it predicted the changes between one laboratory's films no better than assuming none. In–Zn and In–Ga–Zn oxides read 0.45 to 0.75, and no oxide of Hf or Zr could be checked. Other temperatures are nearly unchecked, and the cold values can be much lower still, as Si₃N₄'s was at 100 K.", "at_300_k_w_per_m_k": 0.643, "along_x_y_and_z_at_300_k_w_per_m_k": [0.628, 0.754, 0.546], "by_temperature_w_per_m_k": {"100 K": 0.35, "150 K": 0.46, "200 K": 0.539, "250 K": 0.597, "300 K": 0.643, "400 K": 0.706, "500 K": 0.746, "600 K": 0.773}}, "dielectric_response": {"method": "Perturbation theory in r²SCAN+rVV10 by our DFT code, on a shifted 2×2×2 mesh, with the ions' part from the harmonic modes at Γ. One soft mode can dominate that part in a cell.", "known_error": "These weren't themselves checked against measurements. In 356 oxide cells both constants were a median 2% above those of a method in VASP, whose static constant erred by about 25% against measured oxides. That one was 1.6 to 1.8 times too high for five of nine films with much La or Zr, and only 0.4 to 0.6 of the four highest measured constants, those of Nb₂O₅, SrTa₂O₆, LaLuO₃ and a bismuth borate.", "electronic_dielectric_constant": 2.61, "static_dielectric_constant": 8.95, "mean_born_charges_e": {"Ba": 2.61, "O": -1.77, "Si": 3.18}}, "run_times": ["r²SCAN+rVV10 relaxation, perturbation theory with a field and Allen–Feldman sums in our DFT code (100 atoms): 488 s on 16 vCPUs (AMD EPYC)."]}